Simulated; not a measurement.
{"material": "amorphous Zr₂Al₂O₇", "defect": "S in place of O", "method": "These results are calculated by density functional theory, in the hybrid HSE06 unless a key names another functional. The film is modelled by 6 periodic cells, with no surface, which were chosen from 8 for a low energy and a wide gap. First the learned potential PET-MAD-S 1.6 quenched them from the melt at about 60 K/ps, with springs to keep hot anions from pairing. r²SCAN then aged each by keeping whichever of over 100 local disturbances lowered it, and r²SCAN+rVV10 relaxed it to zero stress. Plain r²SCAN then relaxed its atoms once more. Each site is a random O atom of a cell. The film only relaxes about the defect, and isn't melted or annealed with it, so an impurity that was there during growth may be bonded otherwise. Our plane-wave PAW DFT code relaxed each charge at fixed volume and spin, first in r²SCAN (500 eV) from distorted starts and from the neighbouring charges' structures, and then in HSE06 (450 eV) from the best of those, at Γ. Spin–orbit coupling and zero-point motion are left out. Charged cells have Kumagai and Oba's correction, and vertical levels that of Gake et al., both in our own code, with the film's dielectric constants from perturbation theory in r²SCAN, at Γ in one to three of its cells.", "known_error": "In our tests, mostly on vacancies, H and main-group guests in oxides and nitrides, a site's thermodynamic level in HSE06 moved by 0.05 eV in VASP at the same structures (root mean square), by 0.2 in a cell four times as large, and by 0.2 with 60% more starts, which moved a mean of six sites by 0.1. Most hardly moved, and a few by 1 eV or more. Those starts moved HSE06's vertical levels by 0.4 eV, and formation energies in both HSE06 and r²SCAN by 0.2, apart from two sites in Si₃N₄. Where we compared them, HSE06's gaps of such cells lay from about 1.5 eV under measured ones (SiO₂ and AlN) to about 1 over (Nb₂O₅), so whether a level near an edge is in a real film's gap isn't settled.", "check_against_measurements": "In HSE06, eleven vertical levels in amorphous oxides were 0.9 eV from measured absorption, photoemission and detrapping energies (root mean square), which misses our bar of 0.6, though an absorption also has the attraction that these leave out. The error in a change was 1.2 eV, against 2.1 for predicting none. HSE06's thermodynamic levels in two silicate glasses failed against redox potentials in melts: under 80% of pairs were in order, and changes were worse than predicting none. A melt compensates each charge and these cells don't, and the errors follow the defect's charge, by about 1 eV for each unit.", "definitions": "A level is the Fermi level at which two relaxed charges are equal in energy, whatever barrier lies between them. A vertical level keeps the atoms of its first charge, and has no attraction between electron and hole. Each method's edges are its own highest filled and lowest empty levels of the same cell with nothing added. They can be tail states, and they and the film's own traps can lie on the miscoordinated atoms that a fast quench leaves. U is the level at which a charge gains an electron less that at which it loses one. It is given only at sites where every carrier is on or beside the defect, so its mean needn't be the difference of the mean levels. A carrier counts as spread if under about half of it lies in a sphere of 15 atoms' volume. So small a cell can't hold a shallow, hydrogen-like state. A state with no unpaired electron is spin-restricted. Each method has its own state of each charge, which is the lowest that it found, except that one with a spread carrier has to be 0.7 eV lower to count, and one with a carrier trapped elsewhere 0.5 eV. Charges that weren't tried can be lower, as the film itself can trap further carriers. A bond is any contact within 0.45 Å of the covalent radii's sum that no third atom bridges at over 80°. Formation energies have the Fermi level at the method's own valence edge, and exchange atoms with orthorhombic S₈ and O₂ molecules. They leave out what the glass itself gained, where undoing the defect shows a gain. An atom's spin or share is that in its Voronoi cell.", "charges_tried": ["+2", "+1", "0", "−1"], "site": "4 of 6", "place_angstrom": [6.53, 9.32, 1.5], "bonds_of_the_O_that_was_there_in_r2scan": "Al at 1.77, Al at 1.83, Zr at 2.11 Å", "the_host_cells_atoms_by_number_of_bonds_in_r2scan": {"Al": {"4": 10, "5": 8, "6": 2}, "O": {"2": 2, "3": 54, "4": 13, "5": 1}, "Zr": {"5": 1, "6": 8, "7": 10, "8": 1}}, "structure_before_relaxing_made_from_the_r2scan_host": {"lattice_angstrom": [[10.825, 0.363, -0.146], [0.36, 10.8, 0.11], [-0.147, 0.114, 10.931]], "positions_angstrom": {"Al1": [8.62, 1.6, 8.9], "Al2": [7.58, 10.21, 0.3], "Al3": [9.9, 3.07, 6.56], "Al4": [7.28, 7.01, 9.49], "Al5": [2.55, 7.29, 1.94], "Al6": [4.23, 2.61, 1.33], "Al7": [7.4, 5.77, 1.21], "Al8": [0.47, 0.32, 7.69], "Al9": [0.63, 0.97, 4.49], "Al10": [3.41, 1.1, 4.15], "Al11": [5.43, 6.5, 3.53], "Al12": [4.3, 4.5, 7.26], "Al13": [2.96, 9.18, 3.81], "Al14": [6.0, 3.12, 3.83], "Al15": [-0.04, 1.85, 0.77], "Al16": [7.26, 8.46, 2.86], "Al17": [5.66, 9.37, 5.38], "Al18": [8.4, 4.58, 8.65], "Al19": [2.14, 2.72, 6.81], "Al20": [8.94, 8.15, 7.1], "O21": [10.21, 2.54, 4.97], "O22": [3.67, 8.76, 9.24], "O23": [0.43, 10.71, 1.55], "O24": [4.21, 10.71, 0.08], "O25": [4.81, 0.51, 8.17], "O26": [4.79, 2.16, 4.75], "O27": [2.15, 1.82, 5.27], "O28": [8.53, 4.0, 7.0], "O29": [3.69, 6.69, 3.3], "O30": [4.61, 6.11, 6.29], "O31": [0.76, 6.1, 5.64], "O32": [2.18, 10.78, 3.63], "O33": [6.29, 4.76, 0.22], "O34": [-0.23, 4.74, 3.29], "O35": [3.4, 4.2, 1.33], "O36": [8.05, 9.9, 3.7], "O37": [4.32, 10.17, 4.61], "O38": [8.63, 4.89, 4.64], "O39": [10.26, 11.22, 3.91], "O40": [4.17, 5.38, 8.77], "O41": [3.5, 7.03, 0.4], "O42": [6.34, 9.62, 10.0], "O43": [1.32, 6.0, 1.52], "O44": [7.97, 8.26, 8.53], "O45": [9.11, 2.29, 1.45], "O46": [7.23, 1.41, 7.67], "O47": [8.36, 7.0, 5.92], "O48": [5.66, 8.69, 7.03], "O49": [9.15, 9.68, 1.04], "O50": [2.59, 8.17, 5.22], "O51": [3.8, 2.76, 7.63], "O52": [1.46, 5.86, 9.66], "O53": [1.82, 1.6, 0.18], "O54": [6.36, 6.85, 2.08], "O55": [3.65, 8.99, 2.11], "O56": [10.57, 7.65, 7.48], "O57": [10.7, 8.15, 10.39], "O58": [1.82, 1.35, 8.07], "O59": [0.53, 3.49, 7.22], "O60": [8.59, 10.71, 9.57], "O61": [8.31, 6.47, 10.85], "O62": [1.35, 8.34, 2.83], "O63": [5.57, 7.18, 9.95], "O64": [4.28, 2.88, 10.47], "O65": [8.04, 4.44, 2.07], "O66": [5.87, 3.84, 6.74], "O67": [10.41, 8.63, 4.76], "O68": [6.79, 1.08, 0.3], "O69": [8.05, 3.19, 9.64], "O70": [8.78, 9.86, 6.69], "O71": [3.44, 1.49, 2.39], "O72": [2.33, 7.25, 7.62], "O73": [7.53, 2.31, 4.31], "O74": [1.0, 10.54, 6.13], "O75": [5.95, 4.93, 4.22], "O76": [0.12, 3.72, 0.63], "O77": [2.59, 4.58, 6.71], "O78": [10.08, 1.5, 10.01], "O79": [9.78, 1.59, 7.48], "O80": [2.48, 4.45, 4.0], "O81": [8.9, 7.62, 2.83], "O82": [6.11, 8.03, 4.27], "O83": [0.55, 2.24, 2.78], "O84": [1.88, 9.37, 0.04], "O85": [9.94, 5.39, 8.88], "O86": [7.17, 5.76, 8.25], "O87": [0.75, 9.53, 8.53], "O88": [5.77, 2.88, 2.13], "O89": [6.55, 10.82, 5.9], "Zr90": [4.49, 7.41, 8.03], "Zr91": [0.79, 5.48, 7.75], "Zr92": [1.76, 7.99, 9.61], "Zr93": [8.18, 0.37, 4.97], "Zr94": [7.35, 2.85, 0.66], "Zr95": [2.52, 10.81, 1.46], "Zr96": [4.41, 5.19, -0.19], "Zr97": [9.41, 3.4, 3.21], "Zr98": [10.46, 10.26, 10.58], "Zr99": [5.48, 1.82, 6.74], "Zr100": [9.79, 6.57, 4.32], "Zr101": [1.53, 4.06, 2.33], "Zr102": [7.21, 5.27, 6.0], "Zr103": [2.76, 5.99, 5.14], "Zr104": [10.26, 9.55, 2.82], "Zr105": [10.56, 6.12, 10.76], "Zr106": [4.77, 8.91, 11.19], "Zr107": [3.39, 1.39, 9.45], "Zr108": [0.95, 8.51, 6.37], "Zr109": [7.04, 10.16, 8.16], "S110": [6.53, 9.32, 1.5]}}, "gap_in_hse06_ev": 5.17, "gap_in_r2scan_ev": 4.0, "levels": [{"charges": "+2/+1", "above_valence_edge_in_hse06_ev": 2.72, "below_conduction_edge_in_hse06_ev": 2.45, "above_valence_edge_in_r2scan_ev": 1.75}, {"charges": "+1/0", "above_valence_edge_in_hse06_ev": 1.59, "below_conduction_edge_in_hse06_ev": 3.59, "above_valence_edge_in_r2scan_ev": 0.93}, {"charges": "0/−1", "above_valence_edge_in_hse06_ev": 4.43, "below_conduction_edge_in_hse06_ev": 0.74, "above_valence_edge_in_r2scan_ev": 3.58, "notes_on_hse06": ["Here a carrier lies mainly on the film's atoms beyond the defect's first neighbours at charge −1, in a trap that the film has anyway or that the defect made."]}, {"charges": "+2/0", "above_valence_edge_in_hse06_ev": 2.15, "below_conduction_edge_in_hse06_ev": 3.02, "above_valence_edge_in_r2scan_ev": 1.34}], "vertical_levels": [{"from_charge": "+1", "to_charge": "+2", "above_valence_edge_in_hse06_ev": 0.03, "below_conduction_edge_in_hse06_ev": 5.14}, {"from_charge": "+1", "to_charge": "0", "above_valence_edge_in_hse06_ev": 3.2, "below_conduction_edge_in_hse06_ev": 1.98}, {"from_charge": "0", "to_charge": "+1", "above_valence_edge_in_hse06_ev": 0.31, "below_conduction_edge_in_hse06_ev": 4.86}], "u_by_charge_in_hse06_ev": {"+1": -1.13}, "states_in_hse06": [{"charge": "+2", "unpaired_electrons": 0, "carriers": "on or beside the defect", "lowest_of_the_charges_tried_at_fermi_levels": "below 2.15 eV", "formation_energy_in_r2scan_ev": 1.27, "correction_included_in_hse06_ev": 0.62, "bonds_of_the_added_S": "O at 1.72, Al at 2.36 Å", "new_bonds_between_anions": ["O55–S110 at 1.71 Å"], "unpaired_electrons_tried_in_either_method": [0, 2], "starts": {"HSE06": 1, "r²SCAN": 11}, "largest_force_ev_per_angstrom": 0.058, "relaxed_positions_of_atoms_that_moved_over_0.15_angstrom": {"Al2": [7.65, 10.4, 0.08], "Al5": [2.54, 7.01, 1.95], "Al15": [-0.22, 1.87, 0.87], "Al16": [7.32, 8.42, 3.07], "O21": [10.0, 2.37, 5.05], "O23": [0.32, 10.54, 1.64], "O24": [4.07, 10.8, -0.03], "O25": [5.04, 0.55, 8.15], "O45": [8.97, 2.24, 1.55], "O46": [7.42, 1.37, 7.43], "O49": [8.96, 9.68, 1.01], "O51": [3.89, 2.71, 7.52], "O53": [1.58, 1.72, 0.58], "O54": [6.44, 7.0, 2.11], "O55": [4.25, 9.31, 2.15], "O62": [1.83, 8.46, 2.63], "O67": [10.63, 8.53, 4.58], "O68": [6.7, 1.18, 0.17], "O76": [-0.08, 3.74, 0.74], "O78": [9.97, 1.48, 10.15], "O79": [9.93, 1.65, 7.62], "O82": [6.18, 7.91, 4.44], "O83": [0.38, 2.19, 2.94], "Zr99": [5.61, 1.84, 6.61], "Zr101": [1.46, 3.9, 2.31], "Zr106": [4.63, 8.96, 10.93], "Zr107": [3.61, 1.4, 9.29], "Zr109": [7.13, 10.12, 8.04], "S110": [5.8, 10.02, 2.24]}}, {"charge": "+1", "unpaired_electrons": 1, "carriers": "on or beside the defect", "formation_energy_in_r2scan_ev": 3.02, "correction_included_in_hse06_ev": 0.21, "bonds_of_the_added_S": "Al at 2.28, Al at 2.50, Zr at 2.73 Å", "atoms_with_most_spin": [{"atom": "S110", "spin": 0.63}, {"atom": "O55", "spin": 0.2, "from_the_added_atom_angstrom": 2.5, "bonds": "Al at 1.90, Zr at 2.21, Zr at 2.26, Al at 2.30 Å"}], "unpaired_electrons_tried_in_either_method": [1], "starts": {"HSE06": 1, "r²SCAN": 13}, "largest_force_ev_per_angstrom": 0.042, "relaxed_positions_of_atoms_that_moved_over_0.15_angstrom": {"Al2": [7.64, 10.35, 0.17], "Al16": [7.37, 8.41, 3.08], "O21": [10.08, 2.44, 5.03], "O24": [4.09, 10.78, -0.03], "O36": [8.23, 9.83, 3.82], "O53": [1.65, 1.72, 0.44], "O54": [6.46, 6.99, 2.12], "O55": [3.77, 9.1, 2.06], "O68": [6.8, 1.19, 0.09], "O76": [-0.03, 3.75, 0.73], "O78": [9.99, 1.48, 10.14], "O82": [6.19, 7.92, 4.43], "Zr106": [4.6, 8.95, 11.02], "Zr107": [3.54, 1.41, 9.32], "S110": [6.1, 10.05, 2.13]}}, {"charge": "0", "unpaired_electrons": 0, "lowest_of_the_charges_tried_at_fermi_levels": "above 2.15 eV and below 4.43 eV", "formation_energy_in_r2scan_ev": 3.95, "bonds_of_the_added_S": "Al at 2.23, Al at 2.26, Zr at 2.58 Å", "unpaired_electrons_tried_in_either_method": [0], "starts": {"HSE06": 1, "r²SCAN": 9}, "largest_force_ev_per_angstrom": 0.016, "relaxed_positions_of_atoms_that_moved_over_0.15_angstrom": {"Al1": [8.46, 1.62, 9.12], "Al2": [7.69, 10.33, 0.2], "Al16": [7.34, 8.46, 3.02], "O24": [4.08, 10.73, -0.01], "O36": [8.23, 9.83, 3.86], "O53": [1.69, 1.66, 0.33], "O54": [6.43, 6.99, 2.09], "O60": [8.69, 10.55, 9.49], "O68": [7.16, 1.24, -0.26], "O69": [8.1, 3.37, 9.67], "O78": [9.95, 1.49, 10.18], "O79": [9.75, 1.64, 7.65], "S110": [6.24, 10.07, 1.92]}}, {"charge": "−1", "unpaired_electrons": 1, "carriers": "some trapped elsewhere in the film", "lowest_of_the_charges_tried_at_fermi_levels": "above 4.43 eV", "formation_energy_in_r2scan_ev": 7.53, "correction_included_in_hse06_ev": -0.01, "bonds_of_the_added_S": "Al at 2.24, Al at 2.27, Zr at 2.58 Å", "atoms_with_most_spin": [{"atom": "Zr90", "spin": 0.26, "from_the_added_atom_angstrom": 5.8, "bonds": "O at 2.08, O at 2.08, O at 2.13, O at 2.15, O at 2.19, O at 2.22 Å"}, {"atom": "Zr92", "spin": 0.2, "from_the_added_atom_angstrom": 5.7, "bonds": "O at 2.07, O at 2.08, O at 2.14, O at 2.20, O at 2.20, O at 2.21, O at 2.31 Å"}, {"atom": "Zr96", "spin": 0.18, "from_the_added_atom_angstrom": 5.6, "bonds": "O at 1.97, O at 2.02, O at 2.11, O at 2.14, O at 2.35, O at 2.61, O at 2.81 Å"}], "unpaired_electrons_tried_in_either_method": [1], "starts": {"HSE06": 3, "r²SCAN": 11}, "largest_force_ev_per_angstrom": 0.02, "relaxed_positions_of_atoms_that_moved_over_0.15_angstrom": {"Al1": [8.47, 1.6, 9.12], "Al2": [7.72, 10.32, 0.18], "Al15": [-0.16, 1.85, 0.88], "Al16": [7.34, 8.46, 3.02], "O21": [10.07, 2.47, 5.05], "O24": [4.09, 10.8, 0.04], "O36": [8.23, 9.83, 3.85], "O40": [4.29, 5.27, 8.68], "O45": [9.0, 2.29, 1.55], "O51": [3.85, 2.71, 7.5], "O53": [1.64, 1.73, 0.43], "O54": [6.43, 6.99, 2.1], "O60": [8.71, 10.53, 9.46], "O68": [7.18, 1.23, -0.29], "O69": [8.11, 3.37, 9.66], "O76": [-0.02, 3.76, 0.74], "O78": [9.95, 1.47, 10.18], "O79": [9.78, 1.64, 7.66], "O83": [0.44, 2.24, 2.89], "Zr96": [4.29, 5.29, -0.3], "Zr106": [4.65, 8.99, 11.09], "Zr107": [3.5, 1.34, 9.3], "S110": [6.27, 10.08, 1.91]}}]}